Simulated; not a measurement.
{"formula": "Cs4U3NpS12", "space_group": "Im-3m", "property": "refractive index and optical absorption", "method": {"name": "r²SCAN+rVV10 by independent particles, moved to HSE06's gap, without excitons, local fields, phonons or spin–orbit coupling", "program": "dft", "known_error": "We have no test on magnets, and in our tests on 54 other crystals with direct gaps over 1.2 eV, it missed the refractive index measured below the gap by 3% on average."}, "notes": ["Spin–orbit coupling, which is left out, splits a partly filled f shell, and may change the gap and this spectrum markedly.", "The onsets share the error of HSE06's gap. We have no test on such magnets, and in our tests on four magnetic dioxides of actinides HSE06 missed the measured gap by 0.3 eV on average.", "The remaining notes are on the crystal's structure and ground state.", "A partly filled 5f shell has several states in r²SCAN, and a calculation can end in one that is up to 0.1 eV per atom above the lowest, with another gap and another ranking of the magnetic orders.", "The ground state's moments on uranium and neptunium are the spins alone, without the orbital moments that spin–orbit coupling brings. The real moments on uranium and neptunium, and their order, may be quite different, or they may vanish.", "r²SCAN puts the filled 5f levels of uranium and neptunium too high and the empty ones too low, so the real gap may be much wider than r²SCAN's.", "The ground state's two gaps alone don't show whether spin–orbit coupling has inverted the bands.", "With spin–orbit coupling a gap in r²SCAN+rVV10 is usually too narrow, unless the bands are inverted, so it needn't be nearer the real one than the gap without.", "r²SCAN+rVV10 can choose the wrong magnetic order, or give one to a crystal that really has none."], "caution": "Some of these results are doubtful; see the notes after them.", "structure": {"cell": {"a": 10.444}, "sites": [["Cs", "8c", 0.25, 0.25, 0.25], ["U", "6b", 0, 0.5, 0.5], ["Np", "2a", 0, 0, 0], ["S", "12d", 0.25, 0, 0.5], ["S", "12e", 0.2555, 0, 0]], "relaxed_in": "r²SCAN+rVV10", "starting_structure": "a calculated one from the Alexandria database"}, "values": {"refractive_index_at_long_wavelengths": 2.92, "electronic_permittivity": 8.5, "refractive_index_at_589_nm": 2.56, "abbe_number": null, "onset_of_direct_absorption_at_1_per_μm_eV": 1.42, "onset_above_band_gap_eV": 0.09, "onset_of_direct_absorption_at_10_per_μm_eV": 1.52, "direct_absorption_at_589_nm_per_μm": 27, "efficiency_of_an_ideal_solar_cell_0.5_μm_thick_by_direct_absorption_percent": 30.9}, "ground_state": {"method": "r²SCAN+rVV10", "program": "dft", "energy_above_hull_meV_per_atom": 0, "magnetic_order": "ferrimagnetic", "kind_of_order_is_decided_in_this_method": false}, "notes_on_the_results": {"notes": ["Every transition is moved up by 0.66 eV, which makes the least direct gap 1.33 eV, as in HSE06. That is also its band gap. The calculated cell is nearly 4 copies of a smaller one, whose bands it folds together, so the least direct gap here may be an indirect gap of that smaller cell.", "The transition across r²SCAN+rVV10's least direct gap, at H in this cell's folded zone, is forbidden or nearly so: its Kane energy 2|p|²/m is under 0.01 eV. The first transition at that point whose mean Kane energy is 1 eV or more lies 0.13 eV higher.", "The polarisations' onsets lie close together: their spread, from where one reaches 1 per μm to where all do, is 0.07 eV.", "Up to 8 eV, the mean ε₂, smoothed by 0.1 eV, has peaks of 10 at 1.7 eV and 7.9 at 4.6 eV.", "Light of 589 nm lies above the direct gap, so the index there is the real part of a complex one, which we haven't tested and which can change fast with the wavelength. The mean index doesn't rise from 656 nm to 486, where it is 2.84 and 2.38, so it has no Abbe number.", "Sunlight (AM1.5G) offers 35.3 mA/cm² above the band gap of 1.33 eV, of which a film 500 nm thick on a mirror, with no reflection at its front, absorbs 32.7. With only the radiative loss of a perfect absorber with that gap, a film's efficiency would be 30.9%.", "In a magnet one shift for all transitions is crude, and those within an ion's own shell, which colour many such crystals, are missing. Its magnetic order, with its orbitals, has less symmetry than the given structure, and so adds to any difference between polarisations. Domains, or warmth, would average that part out. With uranium and Np, spin–orbit coupling could lower the edge by anything from almost nothing to about 1.2 eV, and no value from this spectrum is corrected for that. If p, d or f levels of uranium and Np form a band edge, spin–orbit coupling mixes them, which can brighten a weak or forbidden transition, though not one that parity forbids. r²SCAN+rVV10 misplaces the f levels of uranium and Np, so the transitions from or to them are unreliable.", "The order of its spins splits polarisations that the given structure makes alike, so the spread of the onsets is unsure, and the birefringence may owe something to that order.", "The remaining notes are on the crystal's structure and ground state.", "The magnetic order is undecided, since the lowest states are too close to rank with confidence.", "A distortion to a lower symmetry shifts atoms by up to 0.05 Å, which is averaged out in the structure that is given."]}, "run_times": {"this_property": ["HSE06 single point with band energies, with its SCF unconverged (20 atoms, 16 k-points, bands at 2 k-points, spin-polarised): 96 s on 16 vCPUs (Intel Xeon).", "HSE06 single point with band energies (20 atoms, 16 k-points, bands at 2 k-points, spin-polarised): 5.8 min on 16 vCPUs (Intel Xeon).", "HSE06 single point with band energies (20 atoms, 16 k-points, bands at 2 k-points, spin-polarised): 4.9 min on 32 vCPUs (Intel Xeon).", "PBEsol+U single point, 6 runs (20 atoms, 4 k-points, spin-polarised): 52 s to 3.4 min each on 4 vCPUs (Intel Xeon), summing to 9.1 min.", "PBEsol+U search for the lowest filling of the orbitals (20 atoms, 4 k-points, spin-polarised, light settings): 5.5 min on 4 vCPUs (Intel Xeon).", "r²SCAN+rVV10 single point with independent-particle optics, 2 runs (20 atoms, 4×4×4 k-mesh, spin-polarised): 45 s (1 k-point for the optics, 80 empty bands) and 15 min (149 empty bands, k·p interpolation between the k-points) on 16 vCPUs.", "Together these used 9.7 vCPU-hours."]}}